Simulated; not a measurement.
{"formula": "Cs4Ge(P2Se6)2", "space_group": "Pca2_1", "property": "the band gap in LAK, TASK, mTASK or HLE17, semilocal stand-ins for a hybrid", "method": {"name": "a meta-GGA made for gaps, starting from the crystal as relaxed in r²SCAN+rVV10", "program": "VASP 6.6.1", "settings": {"functional": "LAK"}, "run_in": "LAK", "in_general": "Each meta-GGA is self-consistent on the ground state's structure and magnetic order, without spin–orbit coupling. Against measured gaps, our mean signed errors for s–p semiconductors and for insulators over 4.5 eV were: TASK +0.1 and −0.5 eV, mTASK +0.4 and +0.5, LAK −0.2 and −2.4, HLE17 −0.3 and −1.7, and r²SCAN −0.6 and −2.5. All were low for oxides with empty d shells, and TASK averaged −0.7 in oxides and fluorides. VASP gives the levels, and our own scripts find the band edges. Any check in GPAW calls Libxc through a wrapper of our own for LAK and HLE17, and makes some of its PAW files afresh."}, "structure": {"cell": {"a": 14.257, "b": 7.589, "c": 24.61}, "sites": [["Cs", "4a", 0.035, 0.2347, 0], ["Cs", "4a", 0.124, 0.27, 0.3919], ["Cs", "4a", 0.1737, 0.6828, 0.1259], ["Cs", "4a", 0.1797, 0.7176, 0.7652], ["Ge", "4a", 0.0774, 0.1681, 0.6917], ["P", "4a", 0.0466, 0.726, 0.3038], ["P", "4a", 0.1002, 0.2267, 0.8372], ["P", "4a", 0.1074, 0.3346, 0.5562], ["P", "4a", 0.2069, 0.1105, 0.5766], ["Se", "4a", 0.0169, 0.7556, 0.0162], ["Se", "4a", 0.0557, 0.945, 0.2386], ["Se", "4a", 0.0591, 0.4791, 0.2613], ["Se", "4a", 0.0697, 0.4389, 0.6422], ["Se", "4a", 0.1041, 0.9384, 0.6283], ["Se", "4a", 0.1053, 0.9788, 0.8778], ["Se", "4a", 0.1347, 0.458, 0.8826], ["Se", "4a", 0.1408, 0.7798, 0.3685], ["Se", "4a", 0.1821, 0.1958, 0.1292], ["Se", "4a", 0.1889, 0.5322, 0.5166], ["Se", "4a", 0.1941, 0.2216, 0.759], ["Se", "4a", 0.2391, 0.9835, 0.5023]], "relaxed_in": "r²SCAN+rVV10", "starting_structure": "a measured one from the Crystallography Open Database"}, "values": {"band_gap_in_LAK_in_eV": 1.74, "excess_of_the_least_direct_gap_over_the_band_gap_in_LAK_in_eV": 0}, "notes_on_the_results": {"notes": ["Band gap in LAK, by VASP, on the structure that r²SCAN+rVV10 gave: 1.74 eV, direct, at Γ.", "Band gap in r²SCAN+rVV10 itself, by our DFT code in the ground state: 1.56 eV, direct, at Γ."]}, "run_times": {"this_calculation": ["VASP, LAK ground state and band-edge search (84 atoms, 6 k-points): 3.9 h on 60 vCPUs (AMD EPYC)."]}}